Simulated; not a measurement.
{"formula": "RuSi2", "space_group": "Cmce", "property": "surface energy and band edges", "of": {"face": "(0 0 1)", "terminations": ["half a plane of Si, with 2 Ru at 0.46 Å beneath it as cut", "half a plane of Si, with Ru at 1.04 Å beneath it as cut"]}, "method": {"name": "r²SCAN on a slab, with HSE06 for the band edges that are marked so", "program": "dft", "known_error": "In our tests on ten faces, ionisation energies were on average 0.4 eV off in HSE06 and 0.8 in r²SCAN, and up to 1.1 and 1.7 too low (MgO), and seven faces' affinities 0.3 and 0.4 eV off on average, and up to 0.9 and 1.2; the surface energy is untested."}, "notes": ["The band edges given are the crystal's own.", "Broken Si–Si bonds may be left dangling, and a face that rebonds can have a far lower energy and other band edges.", "The surface stress is rough: in our test on one face of a metal, it went from 0.8 to 1.9 N/m with the mesh and the thickness.", "The cut leaves half of one plane on each side, and a face that ends in a whole plane can have very different values.", "The cut breaks 24.4 Ru–Si (2.45 to 2.51 Å), 7.3 Si–Si (2.56 to 2.60 Å) and 4.9 Ru–Ru (3.05 Å) bonds per nm², for the two new faces together.", "The slab's two sides differ, so its energy and stress are their means, and any pair of numbers is in the order of the terminations.", "The slab is bare and stoichiometric. A learned potential (PET-OMat) chose its cut and starting positions, from which r²SCAN relaxed it, with its middle held. A reconstruction may have been missed.", "The remaining notes are on the crystal's structure and ground state.", "In an intermetallic compound, boride, carbide or silicide of a transition metal, the gap in r²SCAN can be too wide as well as too narrow."], "caution": "Some of these results are doubtful; see the notes after them.", "structure": {"cell": {"a": 10.136, "b": 8.071, "c": 8.172}, "sites": [["Ru", "8d", 0.2148, 0, 0], ["Ru", "8f", 0, 0.1887, 0.1829], ["Si", "16g", 0.1269, 0.0508, 0.7248], ["Si", "16g", 0.1277, 0.2227, 0.4441]], "relaxed_in": "r²SCAN", "starting_structure": "a calculated one from the Materials Project", "slab": {"atoms": 72, "thickness_A": 24.5, "surface_cell": {"a": 6.48, "b": 6.48, "gamma": 102.9}}}, "values": {"mean_surface_energy_J_per_m2": 2.08, "ionisation_energy_eV": [4.31, 4.35], "electron_affinity_eV": [3.53, 3.57], "ionisation_energy_hse06_eV": [4.41, 4.5], "electron_affinity_hse06_eV": [3.29, 3.38], "work_function_eV": [4.51, 4.55], "mean_tensile_surface_stress_averaged_over_directions_N_per_m": 1.2, "outer_atoms_move_out_from_slab_middle_A": [{"Si": -0.27}, {"Si": -1.15}]}, "ground_state": {"method": "r²SCAN", "program": "dft", "energy_above_hull_meV_per_atom": 0, "magnetic_order": "none"}, "notes_on_the_results": {"notes": ["Relaxing forms new Ru–Si bonds of 2.39 Å in place of severed ones.", "It moves Si atoms by up to 1.6 Å, so the values are of a face that has rearranged, and may no longer end as it was cut.", "The slab has no gap, because its faces have states of their own or charge passes between them. Moments or a larger reconstruction could open a gap and lower the energy.", "In the slab's middle the Fermi level lies 0.2 eV under the crystal's gap. In a thick crystal, charge would pass between the face and the inside and bend the bands, so the ionisation energy and the affinity may be too low by about as much.", "The band edges in HSE06 rest on its gap for the crystal, of 1.12 eV. In our tests on eight semiconductors of Ru or Ir, HSE06's gaps were 0.3 eV wider than measured on average, and r²SCAN's were the nearer in six.", "HSE06 was run on a mesh that is coarse for a slab with no gap, so its band edges are less sure.", "Another cut of this face gives 2.01 J/m², as the mean of its two sides."]}, "run_times": {"this_property": ["The learned potential PET-OMat, first guess at the structure, which DFT may not use (24 atoms): 10 s on 4 vCPUs (AMD EPYC).", "The learned potential PET-OMat, screening and relaxations of candidate slabs, 4 runs: from 62 s (at most 128 atoms, 1 face) to 6.8 min (at most 128 atoms, 12 faces) on 16 vCPUs (AMD EPYC), summing to 13 min.", "r²SCAN relaxation in a fixed cell, 11 runs (cell with vacuum): from 25 s (48 atoms, 12 k-points, 5 steps) to 4.6 min (72 atoms, 36 k-points, 8 steps) on 16 vCPUs, summing to 16 min.", "r²SCAN single point, 17 runs: from 9 s (24 atoms, 5×5×5 k-mesh) to 4.5 min (72 atoms, 81 k-points, cell with vacuum) on 16 vCPUs, summing to 27 min.", "r²SCAN single point, 3 runs: from 42 s (24 atoms, 112 k-points) to 1.8 min (24 atoms, 693 k-points) on 4 vCPUs (AMD EPYC), summing to 3.3 min.", "HSE06 single point with band energies (24 atoms, 64 k-points, bands at 4 k-points): 58 s on 16 vCPUs (Intel Xeon 6975P-C).", "r²SCAN single point with band energies (24 atoms, 64 k-points, bands at 1 k-point): 17 s on 4 vCPUs (AMD EPYC).", "r²SCAN single point with band energies (96 atoms, 16 k-points, bands at 16 k-points, cell with vacuum): 2.4 min on 16 vCPUs (AMD EPYC).", "HSE06 single point, 4 runs (cell with vacuum): from 26 min (72 atoms, 4 k-points) to 49 min (48 atoms, 16 k-points) on 16 vCPUs (AMD EPYC), summing to 2.6 h.", "Together these used 57 vCPU-hours.", "These runs were for 4 cuts of its faces together."]}}